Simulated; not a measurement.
{"formula": "Hg3CdCl8", "space_group": "R-3m", "property": "spin–orbit splittings at the band edges", "method": {"name": "r²SCAN with spin–orbit coupling", "program": "dft", "known_error": "In our tests on 11 semiconductors with no atom heavier than tellurium, r²SCAN's split-off energies were typically 5% under the measured ones (in Carrier and Wei, arXiv:cond-mat/0403409), while its gaps are usually too narrow, and its spin splittings have had only one test against measurement (Sakano et al., arXiv:1205.3005)."}, "notes": ["The bands, and so the gap, were made self-consistent with spin–orbit coupling, with no atom moved.", "The crystal has an inversion, which with time reversal keeps every level twofold, so no band's spins are split.", "The remaining notes are on the crystal's structure and ground state.", "The gap of a halide in r²SCAN+rVV10 is typically 25 to 35% too narrow, by our tests."], "structure": {"cell": {"a": 7.77, "c": 17.376}, "sites": [["Hg", "9d", 0.5, 0, 0.5], ["Cd", "3b", 0, 0, 0.5], ["Cl", "6c", 0, 0, 0.2506], ["Cl", "18h", 0.164, 0.836, 0.5836]], "relaxed_in": "r²SCAN+rVV10", "starting_structure": "a calculated one from the Alexandria database"}, "values": {"r²SCAN_gap_without_the_coupling_eV": 2.61, "r²SCAN_gap_with_the_coupling_eV": 2.57, "valence_top_at": "Γ", "conduction_bottom_at": "Γ", "valence_spin_splitting_meV": 0, "valence_spin_splitting_coefficient_α_eV_Å": 0, "conduction_spin_splitting_meV": 0, "conduction_spin_splitting_coefficient_α_eV_Å": 0}, "ground_state": {"method": "r²SCAN+rVV10", "program": "dft", "energy_above_hull_meV_per_atom": 21, "magnetic_order": "none"}, "notes_on_the_results": {"notes": ["Without the coupling, neither edge is a threefold level that lies clear of the other bands, so no split-off energy is given.", "The remaining notes are on the crystal's structure and ground state.", "The crystal's relaxation began in space group C2/m with 12 atoms in the primitive cell, and ended within 0.03 Å of the higher symmetry of space group R-3m."]}, "run_times": {"this_property": ["r²SCAN single point, 2 runs (12 atoms): 13 s (36 k-points) and 27 s (5×5×5 k-mesh) on 4 vCPUs (Intel Xeon).", "r²SCAN single point with band energies (12 atoms, 36 k-points, bands at 91 k-points): 8 s on 16 vCPUs (Intel Xeon).", "r²SCAN single point with band energies (12 atoms, 36 k-points, bands at 5 k-points): 14 s on 4 vCPUs (Intel Xeon).", "r²SCAN+SOC single point with band energies (12 atoms, 36 k-points, with a search for the band edges over many further k-points): 16 s on 16 vCPUs (Intel Xeon).", "Together these used 10 vCPU-minutes."]}}